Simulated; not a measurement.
{"formula": "Ba2YUS6", "space_group": "P2_1/c", "property": "electric field gradients and quadrupole couplings", "method": {"name": "r²SCAN+rVV10", "program": "dft", "known_error": "In our tests on 74 crystals, none a known magnet or with a U, 83 quadrupole couplings lay typically 10% from the measured ones, but small ones can be far off, and in four salts with nearly degenerate d orbitals Fe's Mössbauer splittings were mostly 1.6 to 3 times too large."}, "notes": ["The gradients are for atoms at rest. Vzz is the tensor's principal value of largest size. A coupling is the size of eQVzz/h, for the isotope's tabulated quadrupole moment Q (Stone, IAEA, INDC(NDS)-0833, 2021). A site's number counts its element's sites in the structure's order.", "Spin–orbit coupling is left out, which can move the gradients at and beside U. In our tests it moved some heavy elements' by next to nothing, and Bi's in Bi₂Se₃ by over half.", "The gradients are those of the magnetic state, whose order, uneven filling of the orbitals or slight distortion can give a site a gradient or an asymmetry that the structure's symmetry forbids. Where it makes a site's atoms differ, the largest is given. An NQR line leaves out the hyperfine field of that order, which would split it.", "The remaining notes are on the crystal's structure and ground state.", "A partly filled 5f shell has several states in r²SCAN, and a calculation can end in one that is up to 0.1 eV per atom above the lowest, with another gap and another ranking of the magnetic orders.", "The ground state's moments on uranium are the spins alone, without the orbital moments that spin–orbit coupling brings. The real moments on uranium, and their order, may be quite different, or they may vanish.", "r²SCAN puts the filled 5f levels of uranium too high and the empty ones too low, so the real gap may be much wider than r²SCAN's.", "With spin–orbit coupling a gap in r²SCAN+rVV10 is usually too narrow, so it needn't be nearer the real one than the gap without.", "r²SCAN+rVV10 can choose the wrong magnetic order, or give one to a crystal that really has none."], "caution": "Some of these results are doubtful; see the notes after them.", "structure": {"cell": {"a": 7.168, "b": 7.399, "c": 12.529, "beta": 124.9}, "sites": [["Ba", "4e", 0.2658, 0.0605, 0.7498], ["Y", "2a", 0, 0, 0], ["U", "2d", 0.5, 0, 0.5], ["S", "4e", 0.1704, 0.0169, 0.2546], ["S", "4e", 0.2501, 0.6988, 0.0432], ["S", "4e", 0.3473, 0.2086, 0.0446]], "relaxed_in": "r²SCAN+rVV10", "starting_structure": "a calculated one from the Alexandria database"}, "values": {"sites": {"Ba": {"Vzz_1e21_V_per_m2": -4.31, "asymmetry": 0.34, "isotope": "137Ba", "quadrupole_coupling_size_MHz": 24.6, "highest_NQR_line_MHz": 12.5}, "Y": {"Vzz_1e21_V_per_m2": 0.97, "asymmetry": 0.57}, "U": {"Vzz_1e21_V_per_m2": null}, "S1": {"Vzz_1e21_V_per_m2": -0.42, "asymmetry": 0.46, "Vzz_axis": "at 61° to its shortest bond (to U)", "isotope": "33S", "quadrupole_coupling_size_MHz": 0.709, "highest_NQR_line_MHz": 0.367}, "S2": {"Vzz_1e21_V_per_m2": 1.2, "asymmetry": 0.7, "Vzz_axis": "at 82° to its shortest bond (to U)", "isotope": "33S", "quadrupole_coupling_size_MHz": 2.01, "highest_NQR_line_MHz": 1.08}, "S3": {"Vzz_1e21_V_per_m2": -1.45, "asymmetry": 0.72, "Vzz_axis": "at 82° to its shortest bond (to U)", "isotope": "33S", "quadrupole_coupling_size_MHz": 2.43, "highest_NQR_line_MHz": 1.32}}}, "ground_state": {"method": "r²SCAN+rVV10", "program": "dft", "energy_above_hull_meV_per_atom": 0, "magnetic_order": "antiferromagnetic"}, "notes_on_the_results": {"notes": ["In 10²¹ V/m², Vzz comes out as −2.94 (asymmetry 0.87) at U. That isn't given as a value, since the f shell may be partly filled, and this calculation can't be relied on for which of its orbitals are filled.", "By Löwdin's projections, S1's p orbital along the axis of Vzz holds 1.57 electrons, and the two across it 1.55 each on average; S2's p orbital along the axis of Vzz holds 1.57 electrons, and the two across it 1.55 each on average; S3's p orbital along the axis of Vzz holds 1.60 electrons, and the two across it 1.54 each on average. These counts move charge from anions to cations, so they compare only between sites with like neighbours, and to about 0.03 electron. In our tests an imbalance of under 0.2 electron followed the gradient poorly.", "Where the asymmetry is near 1, Vzz's sign and axis say little.", "The remaining notes are on the crystal's structure and ground state.", "The spins lie 7.2 Å or more apart and hardly couple, so they would be paramagnetic at all but the lowest temperatures.", "The ground state's band edges weren't searched for again with spin–orbit coupling, so its gap with that may be too wide."]}, "run_times": {"this_property": ["r²SCAN+rVV10 single point with electric field gradients (40 atoms, 36 k-points, spin-polarised): 54 s on 16 vCPUs (AMD EPYC).", "r²SCAN+rVV10 single point (40 atoms, 36 k-points, spin-polarised): 65 s on 16 vCPUs (AMD EPYC).", "Together these used 32 vCPU-minutes."]}}